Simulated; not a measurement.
{"formula": "NaLuS2", "space_group": "R-3m", "property": "the band gap in LAK, TASK, mTASK or HLE17, semilocal stand-ins for a hybrid", "method": {"name": "a meta-GGA made for gaps, starting from the crystal as relaxed in r²SCAN", "program": "VASP 6.6.1", "settings": {"functional": "HLE17"}, "run_in": "HLE17", "in_general": "Each meta-GGA is self-consistent on the ground state's structure and magnetic order, without spin–orbit coupling. Against measured gaps, our mean signed errors for s–p semiconductors and for insulators over 4.5 eV were: TASK +0.1 and −0.5 eV, mTASK +0.4 and +0.5, LAK −0.2 and −2.4, HLE17 −0.3 and −1.7, and r²SCAN −0.6 and −2.5. All were low for oxides with empty d shells, and TASK averaged −0.7 in oxides and fluorides. VASP gives the levels, and our own scripts find the band edges. Any check in GPAW calls Libxc through a wrapper of our own for LAK and HLE17, and makes some of its PAW files afresh.", "caveats": ["HLE17's authors scaled its exchange and correlation empirically, partly to match semiconductors' measured band gaps, and this crystal may have been among those used."]}, "values": {"band_gap_in_HLE17_in_eV": 3.66, "excess_of_the_least_direct_gap_over_the_band_gap_in_HLE17_in_eV": 0.88}, "structure": {"cell": {"a": 3.886, "c": 19.825}, "sites": [["Na", "3a", 0, 0, 0], ["Lu", "3b", 0, 0, 0.5], ["S", "6c", 0, 0, 0.2414]], "relaxed_in": "r²SCAN", "starting_structure": "a measured one from the Crystallography Open Database"}, "notes_on_the_results": {"notes": ["Band gap in HLE17, by VASP, on the structure that r²SCAN gave: 3.66 eV, indirect, from Γ to the zone-boundary point k = (0, 0.5, 1). The least direct gap is 4.53 eV, at a point near k = (0, 0.38, 1.22). Here k is in the reciprocal axes of the conventional cell.", "Band gap in r²SCAN itself, by our DFT code in the ground state: 2.68 eV, indirect, from Γ to the zone-boundary point k = (0, 0.5, 1)."]}, "run_times": {"this_calculation": ["VASP, HLE17 ground state and band-edge search (4 atoms, 108 k-points): 1.7 min on 16 vCPUs (Intel Xeon)."]}}